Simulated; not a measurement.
{"formula": "TlCuAsSe3", "space_group": "P2_1/m", "property": "plasma frequency and Fermi velocity", "method": {"name": "r²SCAN+rVV10", "program": "The DFT code and BoltzTraP2 26.3.1", "known_error": "In our tests on 28 metals, its plasma frequencies missed the measured ones by 13% in the median and were mostly too high, most of all in the magnets Fe and FeSn, at 1.7 and 2.6 times the measured."}, "notes": ["BoltzTraP2 interpolated the bands from 533 irreducible k-points. The sums over the Fermi surface are at 300 K, without spin–orbit coupling. The plasma frequency is Drude's, unscreened. All electrons are taken to have one mean free path λ, which isn't calculated. Correlations that make electrons heavier are left out."], "structure": {"cell": {"a": 8.771, "b": 3.825, "c": 9.039, "beta": 108.45}, "sites": [["Tl", "2e", 0.1967, 0.25, 0.2393], ["Cu", "2e", 0.0719, 0.25, 0.5808], ["As", "2e", 0.6667, 0.25, 0.131], ["Se", "2e", 0.1219, 0.25, 0.8646], ["Se", "2e", 0.5394, 0.25, 0.8385], ["Se", "2e", 0.7793, 0.25, 0.4609]], "relaxed_in": "r²SCAN+rVV10", "starting_structure": "a calculated one from the Alexandria database"}, "values": {"plasma_frequency_eV": 2.06, "rms_fermi_velocity_1e5_m_per_s": 3.26, "resistivity_times_mean_free_path_1e-16_ohm_m2": 39.0, "lowest_plasma_frequency_eV": 1.02, "highest_plasma_frequency_eV": 2.56, "resistivity_times_mean_free_path_along_best_axis_1e-16_ohm_m2": 25.9, "resistivity_times_mean_free_path_along_worst_axis_1e-16_ohm_m2": 155}, "ground_state": {"method": "r²SCAN+rVV10", "program": "dft", "energy_above_hull_meV_per_atom": 49, "magnetic_order": "none"}, "notes_on_the_results": {"notes": ["The plasma frequency is 2.56 eV along b, 2.27 at 8° from [101] and 1.02 at 9° from [10−1], with a root mean square of 2.06. On their own k-mesh, these sums have 0.37 states per eV and atom at the Fermi level.", "The resistivity times λ is 25.9 × 10⁻¹⁶ Ω m² along b, 31.5 at 6° from [101] and 155 at 7° from [10−1], with a harmonic mean of 39.0."]}, "run_times": {"this_property": ["r²SCAN+rVV10 single point with band energies, 5 runs (12 atoms, 150 k-points): from 10 s (bands at 74 k-points) to 60 s (bands at 320 k-points) on 16 vCPUs, summing to 2.9 min.", "BoltzTraP2, band interpolation and Boltzmann transport, 3 runs (12 atoms, 6 bands): from 3 s (74 irreducible k-points) to 3 s (533 irreducible k-points) on 4 vCPUs (Intel Xeon), summing to 9 s.", "Together these used 47 vCPU-minutes."]}}